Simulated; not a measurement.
{"formula": "Ta2Rh3Ir3", "space_group": "Pmmm", "property": "plasma frequency and Fermi velocity", "method": {"name": "r²SCAN", "program": "The DFT code and BoltzTraP2 26.3.1", "known_error": "In our tests on 28 metals, its plasma frequencies missed the measured ones by 13% in the median and were mostly too high, most of all in the magnets Fe and FeSn, at 1.7 and 2.6 times the measured."}, "notes": ["BoltzTraP2 interpolated the bands from 300 irreducible k-points. The sums over the Fermi surface are at 300 K, without spin–orbit coupling. The plasma frequency is Drude's, unscreened. All electrons are taken to have one mean free path λ, which isn't calculated. Correlations that make electrons heavier are left out."], "structure": {"cell": {"a": 3.88, "b": 3.898, "c": 7.731}, "sites": [["Ta", "2q", 0, 0, 0.2493], ["Rh", "1e", 0, 0.5, 0], ["Rh", "2t", 0.5, 0.5, 0.2498], ["Ir", "1b", 0.5, 0, 0], ["Ir", "1d", 0.5, 0, 0.5], ["Ir", "1g", 0, 0.5, 0.5]], "relaxed_in": "r²SCAN", "starting_structure": "a calculated one from the Open Quantum Materials Database"}, "values": {"plasma_frequency_eV": 5.28, "rms_fermi_velocity_1e5_m_per_s": 6.68, "resistivity_times_mean_free_path_1e-16_ohm_m2": 12.5, "lowest_plasma_frequency_eV": 4.82, "highest_plasma_frequency_eV": 5.56, "resistivity_times_mean_free_path_along_best_axis_1e-16_ohm_m2": 11.4, "resistivity_times_mean_free_path_along_worst_axis_1e-16_ohm_m2": 14.9}, "ground_state": {"method": "r²SCAN", "program": "dft", "energy_above_hull_meV_per_atom": 0, "magnetic_order": "none"}, "notes_on_the_results": {"notes": ["The plasma frequency is 5.56 eV along b, 5.42 along a and 4.82 along c, with a root mean square of 5.28. On their own k-mesh, these sums have 0.35 states per eV and atom at the Fermi level.", "The resistivity times λ is 11.4 × 10⁻¹⁶ Ω m² along b, 11.7 along a and 14.9 along c, with a harmonic mean of 12.5."]}, "run_times": {"this_property": ["r²SCAN single point with band energies (8 atoms, 392 k-points, bands at 117 k-points): 18 s on 4 vCPUs (AMD EPYC).", "r²SCAN single point with band energies, 2 runs (8 atoms, 392 k-points): 7 s (bands at 300 k-points) and 17 s (bands at 320 k-points) on 16 vCPUs (AMD EPYC).", "BoltzTraP2, band interpolation and Boltzmann transport, 2 runs (8 atoms, 7 bands): 7 s (117 irreducible k-points) and 9 s (300 irreducible k-points) on 4 vCPUs (AMD EPYC).", "Together these used 8.7 vCPU-minutes."]}}